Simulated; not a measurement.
{"formula": "AgIn4F12", "space_group": "I4/mmm", "property": "plasma frequency and Fermi velocity", "method": {"name": "r²SCAN", "program": "The DFT code and BoltzTraP2 26.3.1", "known_error": "In our tests on 28 metals, its plasma frequencies missed the measured ones by 13% in the median and were mostly too high, most of all in the magnets Fe and FeSn, at 1.7 and 2.6 times the measured."}, "notes": ["BoltzTraP2 interpolated the bands from 196 irreducible k-points. The sums over the Fermi surface are at 300 K, without spin–orbit coupling. The plasma frequency is Drude's, unscreened. All electrons are taken to have one mean free path λ, which isn't calculated. Correlations that make electrons heavier are left out."], "caution": "The crystal's structure or ground state is in some doubt; see the notes after the results.", "values": {"plasma_frequency_eV": 2.64, "rms_fermi_velocity_1e5_m_per_s": 7.72, "resistivity_times_mean_free_path_1e-16_ohm_m2": 54.4, "lowest_plasma_frequency_eV": 2.61, "highest_plasma_frequency_eV": 2.7, "resistivity_times_mean_free_path_along_best_axis_1e-16_ohm_m2": 52.8, "resistivity_times_mean_free_path_along_worst_axis_1e-16_ohm_m2": 55.2}, "structure": {"cell": {"a": 8.303, "c": 8.115}, "sites": [["Ag", "2a", 0, 0, 0], ["In", "8f", 0.25, 0.25, 0.25], ["F", "8h", 0.2943, 0.2943, 0], ["F", "16n", 0, 0.2477, 0.1976]], "relaxed_in": "r²SCAN", "starting_structure": "a calculated one from the Alexandria database"}, "ground_state": {"method": "r²SCAN", "program": "dft", "energy_above_hull_meV_per_atom": 115, "magnetic_order": "none"}, "notes_on_the_results": {"notes": ["The plasma frequency is 2.61 eV in the ab plane and 2.70 along c, with a root mean square of 2.64. On their own k-mesh, these sums have 0.074 states per eV and atom at the Fermi level.", "The resistivity times λ is 55.2 × 10⁻¹⁶ Ω m² in the ab plane and 52.8 along c, with a harmonic mean of 54.4.", "The remaining notes are on the crystal's structure and ground state.", "The ground state's Fermi level lies about 1.5 eV above a gap of about 2.1 eV, with 1 electron between them for every 17 atoms.", "In our runs, under 1% of the halogen-rich crystals that began from a measured structure were metals without moments. So the real crystal may distort, split its valences or take moments, and have a gap, though HSE06 seldom opened one in such a metal's own structure."]}, "run_times": {"this_property": ["r²SCAN single point with band energies, 5 runs (17 atoms, 192 k-points): from 9 s (bands at 36 k-points) to 27 s (bands at 320 k-points) on 16 vCPUs (AMD EPYC), summing to 88 s.", "BoltzTraP2, band interpolation and Boltzmann transport, 3 runs (17 atoms, 1 band): from 4 s (36 irreducible k-points) to 4 s (196 irreducible k-points) on 4 vCPUs (AMD EPYC), summing to 12 s.", "Together these used 24 vCPU-minutes."]}}